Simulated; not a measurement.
{"formula": "KNiBr3", "space_group": "Pnma", "property": "orbital make-up of the electronic states", "method": {"name": "r²SCAN+U+rVV10 (U = 2.4 eV on Ni), with Löwdin's projections of the states", "program": "our DFT code", "known_error": "In our tests on eleven compounds of Cr to Ni, VASP's U, which acts on other orbitals than our DFT code's, gave the d states 1 to 9 points more of the valence edge, in one made the lowest empty state another band's, and moved the d states' centre up by up to 0.4 eV and the anion's p down by up to 0.6 in the five where those were compared, while another choice of orbitals often changes a share by 10 to 60% of itself."}, "notes": ["Our DFT code projects the states on free atoms' orbitals, made orthogonal by Löwdin's method, and our own script averages over energy, so counts and shares are approximate.", "A shell's centre is the mean energy of the middle 80% of its filled states, over all its element's atoms, and its marks are the means around their 10% and 90% points. Its count includes its share of the bonds, so a formally empty shell has one too.", "Energies are from the valence-band top, and states are counted down to −12 eV, or −17 for K 3p and Br 4p. A shell may have gaps between its marks, so its centre is a mean and needn't be a level. Weight in a distant band can pull a mark far out, and the centre too.", "The U lowers the filled states of the shell that it acts on and raises the empty ones, so these figures depend on its size.", "The shares of the highest filled and the lowest empty state are means over any states that are degenerate with them. Those within 0.3 eV can differ, since a flatter band nearby can outweigh that state.", "The rest of the states lies in shells that aren't named, such as most elements' outer s, or in no orbital, as between the atoms. Most metals' empty p shells aren't projected on, so their neighbours' counts and shares take in part of that weight.", "These states are calculated without spin–orbit coupling, which would split Br 4p.", "The remaining notes are on the crystal's structure and ground state.", "In our tests on five chlorides and bromides, the gap in r²SCAN with a U was up to 1.5 eV too narrow.", "r²SCAN+U+rVV10 can choose the wrong magnetic order, or give one to a crystal that really has none."], "values": {"filled_shells": {"K 3p": {"electrons_per_atom": 6.0, "centre_eV": -12.19, "lower_mark_eV": -12.3, "upper_mark_eV": -12.1}, "Ni 3d": {"electrons_per_atom": 8.3, "centre_eV": -3.51, "lower_mark_eV": -5.2, "upper_mark_eV": -1.7}, "Br 4p": {"electrons_per_atom": 5.6, "centre_eV": -1.75, "lower_mark_eV": -3.9, "upper_mark_eV": -0.4}}, "shares_within_0.3_eV_of_the_valence_band_top_percent": {"Br 4p": 94, "Ni 3d": 5, "the rest": 1}, "shares_within_0.3_eV_of_the_conduction_band_bottom_percent": {"Ni 3d": 79, "Br 4p": 18, "the rest": 3}, "shares_of_the_highest_filled_state_percent": {"Br 4p": 98, "Ni 3d": 1, "the rest": 1}, "shares_of_the_lowest_empty_state_percent": {"Ni 3d": 83, "Br 4p": 14, "the rest": 4}}, "structure": {"cell": {"a": 9.067, "b": 3.865, "c": 14.814}, "sites": [["K", "4c", 0.0629, 0.25, 0.1733], ["Ni", "4c", 0.3427, 0.25, 0.9468], ["Br", "4c", 0.2252, 0.25, 0.7949], ["Br", "4c", 0.3237, 0.25, 0.5032], ["Br", "4c", 0.4775, 0.25, 0.0994]], "relaxed_in": "r²SCAN+U+rVV10 (U = 2.4 eV on Ni)", "starting_structure": "a guess, made by putting other elements into another crystal's structure, and relaxing or resizing it with learned potentials"}, "ground_state": {"method": "r²SCAN+U+rVV10", "program": "our DFT code", "energy_above_hull_meV_per_atom": 4, "magnetic_order": "antiferromagnetic"}, "notes_on_the_results": {"notes": ["The highest energy at which K 3p holds most of the states is −11.98 eV, and the next band begins 6.60 eV above that."]}, "run_times": {"this_property": ["Our DFT code, r²SCAN+U+rVV10 single point with density of states (40 atoms, 63 k-points, 168-point k-mesh for the density of states, spin-polarised): 23 min on 16 vCPUs (Intel Xeon)."]}}